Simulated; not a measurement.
{"formula": "AgNi2F6", "space_group": "P-1", "property": "magnetic ground state among collinear orders", "method": {"name": "r²SCAN+U (U = 2.4 eV on Ni)", "program": "dft", "known_error": "On oxides and halides with a U in our tests, it told rightly whether a magnet has a net moment or is an antiferromagnet in 158 of 184, missed measured ordered moments by 0.3 μB on average, and gave an order to 10 of 11 that really have none. Its competing phases and elements may have used any of our builds. Put on one zero, their energies agreed within 0.13 meV per atom in nine of ten, but about one magnetic run in fifty ended in another state."}, "notes": ["The moments are spins alone, and a site's is that within a sphere whose radius is about 0.4 of its atom's shortest bond.", "A label such as Ag1 counts that element's sites, in the structure's order."], "caution": "Some of these results are doubtful; see the notes after them.", "values": {"magnetic_order": "ferrimagnetic", "kind_of_order_is_decided_in_this_method": false, "net_moment_μB_per_formula_unit": 3.67, "magnetisation_T": 0.38, "site_moments_μB": {"Ag1": 0.57, "Ag2": -0.56, "Ni1": 1.72, "Ni3": 1.72, "Ni2": 1.71, "F1": 0.16, "F9": 0.06, "F2": 0.15, "F7": -0.03, "F3": -0.04, "F4": 0.07, "F5": 0.07}, "list_of_orders_from_another_structure_or_filling": [{"order": "the ground state's order (spins opposed in none of the Ni–Ni pairs at 2.98 Å, none of the Ag–Ni pairs at 3.13 Å and all at 3.81 Å)", "energy_meV_per_magnetic_atom": -19.2}, {"order": "Ag opposed to Ni (spins opposed in none of the Ni–Ni pairs at 2.98 Å, all of the Ag–Ni pairs at 3.13 Å and all at 3.81 Å)", "energy_meV_per_magnetic_atom": -18.4}, {"order": "spins opposed in 1/3 of the Ni–Ni pairs at 2.98 Å, 5/6 of the Ag–Ni pairs at 3.13 Å and 5/6 at 3.81 Å", "energy_meV_per_magnetic_atom": -17.8}, {"order": "spins opposed in all of the Ni–Ni pairs at 2.98 Å, half of the Ag–Ni pairs at 3.13 Å and half at 3.81 Å", "energy_meV_per_magnetic_atom": -13.3}, {"order": "parallel spins", "energy_meV_per_magnetic_atom": 0}]}, "structure": {"cell": {"a": 4.653, "b": 9.117, "c": 9.235, "alpha": 119.06, "beta": 93.68, "gamma": 90.02}, "sites": [["Ag", "1a", 0, 0, 0], ["Ag", "2i", 0.4994, 0.6677, 0.3344], ["Ni", "2i", 0.0001, 0.9992, 0.3359], ["Ni", "2i", 0.0123, 0.6597, 0.6631], ["Ni", "2i", 0.0126, 0.656, 0.9953], ["F", "2i", 0.208, 0.1273, 0.8943], ["F", "2i", 0.2149, 0.1266, 0.2427], ["F", "2i", 0.219, 0.4494, 0.2324], ["F", "2i", 0.2218, 0.7944, 0.5838], ["F", "2i", 0.2282, 0.4491, 0.9129], ["F", "2i", 0.2286, 0.1045, 0.557], ["F", "2i", 0.2322, 0.7885, 0.2272], ["F", "2i", 0.2332, 0.4476, 0.5513], ["F", "2i", 0.2402, 0.7411, 0.8763]], "relaxed_in": "r²SCAN+U (U = 2.4 eV on Ni)", "starting_structure": "a calculated one from the Alexandria database"}, "ground_state": {"method": "r²SCAN+U", "program": "dft", "energy_above_hull_meV_per_atom": 75}, "notes_on_the_results": {"notes": ["By their coarse meshes of k-points, the list's energies can be several meV off.", "The runs in the list of orders had another structure, spin state or filling of the orbitals than the ground state, so their energies don't measure the coupling of its spins.", "The crystal's relaxation began in space group P-3m1 with 27 atoms in the primitive cell, and didn't keep that symmetry.", "Another structure of this formula, one from Alexandria in space group P4_2/mnm, lies 32 meV per atom below the crystal.", "The magnetic order is undecided, since the states that were compared may fill their orbitals differently. The values are for the one that ends lowest. Spins are parallel out to 3.19 Å, and opposed in all of the Ag2–Ni3 pairs at 3.70 Å and in all at 3.74 Å.", "This is the lowest state found from 44 collinear starts. The list's distances and energies, per Ag or Ni atom, are from rougher runs with fewer k-points, on the structure to which parallel spins first relaxed. With the two compared states relaxed and with the full k-points, this state lies 26 meV per Ag or Ni atom below parallel spins. The list leaves out further states, from −17.0 up.", "This order drops a symmetry axis through the Ag ions, whose partly filled d level can then take a filling of its orbitals that parallel spins may have missed. So its difference from parallel spins may not be a coupling of the spins, and the order is in doubt.", "Parallel spins gain 50 meV per Ag or Ni atom by a distortion that changes the crystal's symmetry, to which an opposed order led, and the comparison allows for that.", "The electrons with a U may settle in several states, and this is the lowest that a search found in this cell.", "The crystal has moments on Ag, which has no U, and in our tests on such compounds the gap in r²SCAN+U was typically a third of HSE06's."]}}